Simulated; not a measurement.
{"formula": "Sc12Co6Ga", "space_group": "Im-3", "property": "electric field gradients and quadrupole couplings", "method": {"name": "r²SCAN", "program": "dft", "known_error": "In our tests on 74 crystals, none a known magnet or with a U, 83 quadrupole couplings lay typically 10% from the measured ones, but small ones can be far off, and in four salts with nearly degenerate d orbitals Fe's Mössbauer splittings were mostly 1.6 to 3 times too large."}, "notes": ["The gradients are for atoms at rest. Vzz is the tensor's principal value of largest size. A coupling is the size of eQVzz/h, for the isotope's tabulated quadrupole moment Q (Stone, IAEA, INDC(NDS)-0833, 2021).", "The gradients are those of the magnetic state, whose order, uneven filling of the orbitals or slight distortion can give a site a gradient or an asymmetry that the structure's symmetry forbids. Where it makes a site's atoms differ, the largest is given. An NQR line leaves out the hyperfine field of that order, which would split it.", "The remaining notes are on the crystal's structure and ground state.", "r²SCAN puts the magnetic metals Cr, Fe and Co too low in energy beside many of their compounds, so one that has been made can seem unstable, most of all where that element is among its competing phases.", "r²SCAN can give a metal moments that are too large, or that the real one lacks, and can choose the wrong order."], "caution": "Some of these results are doubtful; see the notes after them.", "values": {"sites": {"Sc": {"Vzz_1e21_V_per_m2": -1.91, "asymmetry": 0.93, "Vzz_axis": "at 74° to its shortest bond (to Co)", "isotope": "45Sc", "quadrupole_coupling_size_MHz": 10.1, "highest_NQR_line_MHz": 1.97}, "Co": {"Vzz_1e21_V_per_m2": 5.41, "asymmetry": 0.73, "isotope": "59Co", "quadrupole_coupling_size_MHz": 54.9, "highest_NQR_line_MHz": 11.1}, "Ga": {"Vzz_1e21_V_per_m2": 0.0}}}, "structure": {"cell": {"a": 8.928}, "sites": [["Sc", "24g", 0, 0.1944, 0.2938], ["Co", "12e", 0.12, 0, 0.5], ["Ga", "2a", 0, 0, 0]], "relaxed_in": "r²SCAN", "starting_structure": "a calculated one from the Alexandria database"}, "ground_state": {"method": "r²SCAN", "program": "dft", "energy_above_hull_meV_per_atom": 63, "magnetic_order": "ferrimagnetic"}, "notes_on_the_results": {"notes": ["At Co, a coarser mesh of k-points may change the gradient by up to a quarter, or by 0.04 × 10²¹ V/m² where it is small.", "Where the asymmetry is near 1, Vzz's sign and axis say little."]}, "run_times": {"this_property": ["r²SCAN single point with electric field gradients, 2 runs (19 atoms, spin-polarised): 53 s (256 k-points) and 77 s (500 k-points) on 16 vCPUs."]}}